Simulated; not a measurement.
{"formula": "Ca2Fe2O5", "space_group": "Pnma", "property": "a first look at the mean thermal expansion and, from orthorhombic up, each axis's", "method": {"name": "quasi-harmonic phonons in a learned potential, starting from the crystal as relaxed in r²SCAN+U (U = 2.5 eV on Fe)", "program": "the learned potential PET-OMat", "settings": {"potential": "PET-OMat"}, "run_in": "PET-OMat", "by_quantity": ["bulk modulus: PET-OMat, Reuss's bound at 300 K, on a structure that the potential relaxed and DFT didn't", "Grüneisen parameter: PET-OMat, quasi-harmonic to first order, on a structure that the potential relaxed and DFT didn't, at 300 K", "heat capacity: PET-OMat, quasi-harmonic to first order, at constant pressure, on a structure that the potential relaxed and DFT didn't, at 300 K", "linear thermal expansion: PET-OMat, quasi-harmonic to first order, on a structure that the potential relaxed and DFT didn't, at 300 K; a mean over directions"], "in_general": "The potential, not DFT, relaxes the crystal, whose phonons are calculated with it pulled and pushed. Grüneisen's relation gives the expansion, at the volume of 0 K. A potential's phonons can change erratically with strain. Which axis expands most is often wrong. The potential gives the forces and stresses. Our own scripts relax the crystal and take its compliance and force constants by finite differences, phonopy interpolates those, and the scripts sum over the modes.", "caveats": ["The phonons are on a dense mesh, with the crystal pulled and pushed a little. The axes are those of its cell in Pnma, with a = 5.54, b = 14.87 and c = 5.65 Å. The values along them are very unsure: the length of our pulls alone can part two equivalent directions by 10 × 10⁻⁶/K, as it did when hcp Zr was treated as orthorhombic. It leaves out electrons, spins, defects, melting and other changes of phase, and any anharmonicity beyond the modes' shift with strain.", "This first-order formula was chosen here over the full quasi-harmonic one because it matched measured expansions better, and this crystal may have been among those compared."]}, "structure": {"cell": {"a": 5.449, "b": 14.689, "c": 5.593}, "sites": [["Ca", "8d", 0.0283, 0.1084, 0.4786], ["Fe", "4a", 0, 0, 0], ["Fe", "4c", 0.054, 0.25, 0.9362], ["O", "4c", 0.4002, 0.25, 0.8723], ["O", "8d", 0.0299, 0.6406, 0.9229], ["O", "8d", 0.2284, 0.5179, 0.2715]], "relaxed_in": "r²SCAN+U (U = 2.5 eV on Fe)", "starting_structure": "a measured one from the Crystallography Open Database"}, "values": {"mean_linear_thermal_expansion_at_300_K_by_a_learned_potential_in_10⁻⁶/K": 10.2, "mean_linear_thermal_expansion_from_300_to_1000_K_by_a_learned_potential_in_10⁻⁶/K": null, "mean_Grüneisen_parameter_at_300_K_by_a_learned_potential": 1.34, "thermal_pressure_coefficient_at_300_K_by_a_learned_potential_in_MPa/K": 3.49, "Reuss_bulk_modulus_at_300_K_by_a_learned_potential_in_GPa": "110.7 (and 118.7 at 0 K without vibrations)", "heat_capacity_at_constant_pressure_at_300_K_by_a_learned_potential_in_J/(K·mol_of_atoms)": 20.7, "thermal_expansion_along_a_at_300_K_by_a_learned_potential_in_10⁻⁶/K": -6.6, "thermal_expansion_along_b_at_300_K_by_a_learned_potential_in_10⁻⁶/K": 18.1, "thermal_expansion_along_c_at_300_K_by_a_learned_potential_in_10⁻⁶/K": 19.1}, "notes_on_the_results": {"notes": ["Thermal expansion, quasi-harmonic to first order, in the learned potential PET-OMat, which learned PBE. The potential itself relaxed the crystal, to 12.91 Å³ per atom, and every value here is for that structure, which DFT didn't relax. The phonons are on a dense mesh, with the crystal pulled and pushed a little. The axes are those of its cell in Pnma, with a = 5.54, b = 14.87 and c = 5.65 Å. The values along them are very unsure: the length of our pulls alone can part two equivalent directions by 10 × 10⁻⁶/K, as it did when hcp Zr was treated as orthorhombic. It leaves out electrons, spins, defects, melting and other changes of phase, and any anharmonicity beyond the modes' shift with strain. PET-OMat learned the oxides and fluorides of Fe with a Hubbard U. PET-OMat takes no spins as input, and learned mostly from parallel ones.", "At 300 K the mean linear coefficient is 10.2 × 10⁻⁶/K: −6.6 along a, 18.1 along b and 19.1 along c. The mean coefficient is 4.4 at 100 K, 8.4 at 200 K, 11.0 at 400 K, 11.5 at 500 K and 11.9 at 700 K. By 1000 K its length along an axis has changed by over 1.7%, beyond which this first-order theory isn't trusted. At face value, and if the crystal stays solid, it gives an average of 11.6 from 300 to 1000 K, which isn't counted as a result. The modes and the stiffness are kept as at 0 K, so a real crystal's coefficient usually rises further when hot.", "At 300 K the coefficient is the mean Grüneisen parameter, 1.34, times the heat capacity, 2.61 J/(K cm³), over three times the bulk modulus, 114.2 GPa by Reuss's bound, all at the volume that zero-point motion gives at 0 K. The first two multiply to the thermal pressure coefficient, by which the pressure rises at fixed volume: 3.49 MPa/K.", "The lowest third of the modes, at 149 cm⁻¹ on average and with 40% of their kinetic energy on Ca, have a Grüneisen parameter of 1.34, and add 4.0 × 10⁻⁶/K to the mean coefficient. For the middle third (279 cm⁻¹, 55% on O) those are 1.37 and 3.7, and for the highest (491 cm⁻¹, 85% on O) 1.29 and 2.6.", "If the cell were held, the thermal pressure would grow by 1.80 along a, 4.03 along b and 4.54 along c, in MPa/K. The compliances that turn that into strain, at the volume of 0 K, are S₁₁ = 7.53, S₂₂ = 8.64, S₃₃ = 7.27, S₁₂ = −2.79, S₁₃ = −1.97 and S₂₃ = −2.58 per TPa.", "Zero-point motion changes the static crystal's volume by +0.79%, and warming to 300 K by a further +0.53%. That takes the bulk modulus from the static crystal's 118.7 GPa to 110.7. The heat capacity at 300 K is 20.5 J/(K·mol of atoms) at constant volume, and 20.7 at constant pressure."]}, "run_times": {"this_calculation": ["The learned potential PET-OMat, relaxation (36 atoms): 10 s on 4 vCPUs (Intel Xeon).", "The learned potential PET-OMat, relaxation, and quasi-harmonic phonons in supercells (36-atom unit cell): 3.3 min on 16 vCPUs (Intel Xeon).", "Together these used 54 vCPU-minutes."]}}